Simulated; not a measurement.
{"formula": "Ba3Cu", "space_group": "Cmcm", "property": "one free layer's structure and bands, and the energy to peel it off the crystal", "method": {"name": "r²SCAN+rVV10", "program": "dft", "known_error": "In our tests its exfoliation energies lay within the wide scatter of measurements for three crystals and 35% under the one measurement for a fourth, and of gapless layers only graphene has been compared, whose work function it put 0.3 eV too low."}, "notes": ["The layer's values leave out spin–orbit coupling.", "The layer was relaxed with about 14 Å of vacuum between its images, keeping its symmetry, and wasn't tested for distortions or unstable vibrations. Its cell is converged to about 0.3% by its stress, with any steps made between relaxations in fixed cells.", "The space group and the ground state are the bulk crystal's, as are the sizes of the errors in the later notes, though their warnings about the method hold for the layer too.", "The remaining notes are on the crystal's structure and ground state.", "r²SCAN+rVV10 can give a metal moments that are too large, or that the real one lacks, and can choose the wrong order."], "caution": "Some of these results are doubtful; see the notes after them.", "structure": {"free_layer": {"layer_group_in_its_standard_setting": "pmmn", "cell": {"a": 4.263, "b": 11.911, "gamma": 90.0}, "columns": ["element", "x", "y", "height_Å"], "atoms": [["Ba", 0.75, 0.25, -2.134], ["Ba", 0.25, 0.5798, -1.597], ["Ba", 0.25, 0.9202, -1.597], ["Ba", 0.75, 0.0798, 1.597], ["Ba", 0.75, 0.4202, 1.597], ["Ba", 0.25, 0.75, 2.134], ["Cu", 0.75, 0.75, -0.182], ["Cu", 0.25, 0.25, 0.182]], "relaxed_in": "r²SCAN+rVV10"}, "bulk_crystal": {"cell": {"a": 4.391, "b": 14.537, "c": 11.585}, "sites": [["Ba", "4c", 0, 0.0939, 0.25], ["Ba", "8f", 0, 0.3596, 0.0785], ["Cu", "4c", 0, 0.7573, 0.25]], "relaxed_in": "r²SCAN+rVV10", "starting_structure": "a calculated one from the Alexandria database"}}, "values": {"exfoliation_energy_meV_per_Å2": 44.2, "exfoliation_energy_meV_per_atom": 281, "layer_band_gap_eV": 0.0, "layer_states_at_fermi_level_per_eV_per_atom": 1.19, "layer_work_function_eV": 2.56, "layer_magnetic_order": null, "layer_thickness_between_outermost_nuclei_Å": 4.27, "layer_strain_when_freed_percent": {"least": -2.9, "greatest": 2.8}, "layer_spacing_in_the_crystal_Å": 7.27, "shortest_contact_between_layers_Å": 4.47}, "ground_state": {"method": "r²SCAN+rVV10", "program": "dft", "energy_above_hull_meV_per_atom": 62, "magnetic_order": "ferromagnetic", "kind_of_order_is_decided_in_this_method": false}, "notes_on_the_results": {"notes": ["Those differ slightly, which adds to the error of any difference between the runs, and can by itself fail a check.", "The crystal's moments died in the free layer, and its values are without them. But its runs passed through a lower state on the way, so it may well be magnetic, and no order is given.", "The shortest contact between the crystal's layers is Ba–Ba, which may be partly a chemical bond, unlike those in the van der Waals crystals of our tests.", "The remaining notes are on the crystal's structure and ground state.", "The magnetic order is undecided, since a rougher run with opposed spins, which are slight within the atomic spheres, ended near or below parallel spins and wasn't followed up."]}, "run_times": {"this_property": ["r²SCAN+rVV10 single point, 12 runs (8 atoms, 585 k-points, spin-polarised): 85 s to 5.2 min each on 16 vCPUs (AMD EPYC), summing to 37 min.", "r²SCAN+rVV10 single point, 4 runs (8 atoms, 65 k-points, spin-polarised, cell with vacuum): 2.6 to 5.7 min each on 16 vCPUs (AMD EPYC), summing to 17 min.", "r²SCAN+rVV10 single point (8 atoms, 65 k-points, cell with vacuum): 62 s on 4 vCPUs (AMD EPYC).", "r²SCAN+rVV10 relaxation in a fixed cell, 5 runs (8 atoms, 65 k-points, cell with vacuum): from 63 s (4 steps) to 2.1 min (6 steps) on 16 vCPUs (AMD EPYC), summing to 8.0 min.", "r²SCAN+rVV10 single point with band energies (8 atoms, 65 k-points, bands at 84 k-points, cell with vacuum): 45 s on 16 vCPUs (AMD EPYC).", "Together these used 17 vCPU-hours."]}}